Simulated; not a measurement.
{"formula": "LuMoO4Br", "space_group": "P-1", "property": "infrared spectrum", "method": {"name": "r²SCAN, from the harmonic vibrations at Γ and the Born charges", "program": "dft", "known_error": "In our tests of r²SCAN on 200 measured infrared and Raman lines of 41 crystals, half of the frequencies were within 1.6% and nine in ten within 7%, soft ones worst, but no intensity was compared with a measurement."}, "notes": ["By symmetry, the optical modes are 42Ag, seen in Raman spectra alone; and 39Au, seen in infrared spectra alone.", "Only a few kinds of bond are examined in naming a mode's motion, so it may also stretch others.", "The lines are at their harmonic, transverse frequencies. Stability away from Γ wasn't calculated. Intensities are areas, averaged over directions and for a mole of the formula as it's written. A relative one has the largest as 100, and is null where symmetry forbids the line. Only the main shares of the kinetic energy are given.", "The remaining notes are on the crystal's structure and ground state.", "The gap in r²SCAN is typically 20 to 30% too narrow, by our tests."], "caution": "Some of these results are doubtful; see the notes after them.", "structure": {"cell": {"a": 6.898, "b": 7.149, "c": 10.682, "alpha": 102.41, "beta": 108.07, "gamma": 95.56}, "sites": [["Lu", "2i", 0.1231, 0.3335, 0.2339], ["Lu", "2i", 0.1693, 0.0949, 0.7308], ["Mo", "2i", 0.2249, 0.8171, 0.1342], ["Mo", "2i", 0.2713, 0.582, 0.6269], ["O", "2i", 0.0893, 0.0093, 0.1859], ["O", "2i", 0.1546, 0.625, 0.1992], ["O", "2i", 0.1569, 0.7754, 0.7043], ["O", "2i", 0.1517, 0.7365, 0.9571], ["O", "2i", 0.1669, 0.5006, 0.4477], ["O", "2i", 0.2295, 0.3877, 0.6969], ["O", "2i", 0.4622, 0.3468, 0.331], ["O", "2i", 0.4932, 0.8952, 0.204], ["Br", "2i", 0.2345, 0.9881, 0.4776], ["Br", "2i", 0.3132, 0.2782, 0.0148]], "relaxed_in": "r²SCAN", "starting_structure": "a calculated one from the Materials Project"}, "values": {"infrared_active_lines": 39, "strongest_line_cm-1": 722, "its_intensity_km_per_mol": 1434, "total_intensity_km_per_mol": 5601, "highest_polar_longitudinal_frequency_cm-1": 981, "lines": [{"frequency_cm-1": 43, "symmetry": "Au", "relative_intensity": 0, "raman_active": false, "kinetic_energy": "Br 75%"}, {"frequency_cm-1": 48, "symmetry": "Ag", "relative_intensity": null, "raman_active": true, "kinetic_energy": "Br 65%, Lu 21%"}, {"frequency_cm-1": 49, "symmetry": "Ag", "relative_intensity": null, "raman_active": true, "kinetic_energy": "Lu 42%, Br 31%, Mo 16%"}, {"frequency_cm-1": 56, "symmetry": "Ag", "relative_intensity": null, "raman_active": true, "kinetic_energy": "Lu 42%, Br 31%, Mo 18%"}, {"frequency_cm-1": 60, "symmetry": "Ag", "relative_intensity": null, "raman_active": true, "kinetic_energy": "Br 71%, Lu 15%"}, {"frequency_cm-1": 61, "symmetry": "Au", "relative_intensity": 0, "raman_active": false, "kinetic_energy": "Br 54%, Lu 22%"}, {"frequency_cm-1": 70, "symmetry": "Ag", "relative_intensity": null, "raman_active": true, "kinetic_energy": "Lu 60%, Mo 17%"}, {"frequency_cm-1": 73, "symmetry": "Au", "relative_intensity": 0, "raman_active": false, "kinetic_energy": "Br 61%, Lu 30%"}, {"frequency_cm-1": 82, "symmetry": "Au", "relative_intensity": 0, "raman_active": false, "kinetic_energy": "Br 42%, Lu 37%"}, {"frequency_cm-1": 83, "symmetry": "Ag", "relative_intensity": null, "raman_active": true, "kinetic_energy": "Lu 57%, Br 32%"}, {"frequency_cm-1": 90, "symmetry": "Au", "relative_intensity": 0, "raman_active": false, "kinetic_energy": "Lu 40%, Br 29%, Mo 22%"}, {"frequency_cm-1": 95, "symmetry": "Ag", "relative_intensity": null, "raman_active": true, "kinetic_energy": "Lu 50%, Br 21%, Mo 18%"}, {"frequency_cm-1": 100, "symmetry": "Au", "relative_intensity": 1, "raman_active": false, "kinetic_energy": "Lu 47%, Br 35%"}, {"frequency_cm-1": 104, "symmetry": "Ag", "relative_intensity": null, "raman_active": true, "kinetic_energy": "Lu 38%, Br 28%, Mo 18%"}, {"frequency_cm-1": 104, "symmetry": "Au", "relative_intensity": 1, "raman_active": false, "kinetic_energy": "O 45%, Br 24%, Mo 23%"}, {"frequency_cm-1": 112, "symmetry": "Ag", "relative_intensity": null, "raman_active": true, "kinetic_energy": "O 43%, Br 30%, Mo 20%"}, {"frequency_cm-1": 113, "symmetry": "Au", "relative_intensity": 0, "raman_active": false, "kinetic_energy": "Br 34%, O 29%, Lu 24%"}, {"frequency_cm-1": 114, "symmetry": "Ag", "relative_intensity": null, "raman_active": true, "kinetic_energy": "O 35%, Br 27%, Mo 26%"}, {"frequency_cm-1": 120, "symmetry": "Ag", "relative_intensity": null, "raman_active": true, "kinetic_energy": "Br 48%, O 31%"}, {"frequency_cm-1": 126, "symmetry": "Au", "relative_intensity": 5, "raman_active": false, "kinetic_energy": "Br 36%, Lu 34%, O 20%"}, {"frequency_cm-1": 126, "symmetry": "Ag", "relative_intensity": null, "raman_active": true, "kinetic_energy": "Lu 47%, O 26%, Mo 15%"}, {"frequency_cm-1": 132, "symmetry": "Ag", "relative_intensity": null, "raman_active": true, "kinetic_energy": "O 40%, Lu 22%, Br 20%"}, {"frequency_cm-1": 133, "symmetry": "Au", "relative_intensity": 8, "raman_active": false, "kinetic_energy": "Br 39%, Lu 32%"}, {"frequency_cm-1": 135, "symmetry": "Au", "relative_intensity": 3, "raman_active": false, "kinetic_energy": "O 47%, Lu 24%, Mo 23%"}, {"frequency_cm-1": 142, "symmetry": "Ag", "relative_intensity": null, "raman_active": true, "kinetic_energy": "O 35%, Lu 32%, Br 26%"}, {"frequency_cm-1": 143, "symmetry": "Ag", "relative_intensity": null, "raman_active": true, "kinetic_energy": "Mo 31%, Br 29%, O 27%"}, {"frequency_cm-1": 145, "symmetry": "Au", "relative_intensity": 4, "raman_active": false, "kinetic_energy": "Br 42%, O 25%, Lu 21%"}, {"frequency_cm-1": 150, "symmetry": "Ag", "relative_intensity": null, "raman_active": true, "kinetic_energy": "O 47%, Mo 23%, Br 16%"}, {"frequency_cm-1": 160, "symmetry": "Au", "relative_intensity": 0, "raman_active": false, "kinetic_energy": "Br 36%, Mo 33%, O 21%"}, {"frequency_cm-1": 165, "symmetry": "Ag", "relative_intensity": null, "raman_active": true, "kinetic_energy": "Br 72%"}, {"frequency_cm-1": 173, "symmetry": "Au", "relative_intensity": 3, "raman_active": false, "kinetic_energy": "O 53%, Lu 26%, Mo 19%"}, {"frequency_cm-1": 174, "symmetry": "Ag", "relative_intensity": null, "raman_active": true, "kinetic_energy": "O 34%, Lu 29%, Mo 27%"}, {"frequency_cm-1": 177, "symmetry": "Au", "relative_intensity": 9, "raman_active": false, "kinetic_energy": "Lu 36%, Mo 31%, O 26%"}, {"frequency_cm-1": 182, "symmetry": "Au", "relative_intensity": 1, "raman_active": false, "kinetic_energy": "O 53%, Lu 24%, Mo 18%"}, {"frequency_cm-1": 192, "symmetry": "Ag", "relative_intensity": null, "raman_active": true, "kinetic_energy": "O 49%, Mo 29%, Lu 19%"}, {"frequency_cm-1": 198, "symmetry": "Ag", "relative_intensity": null, "raman_active": true, "kinetic_energy": "O 58%, Mo 25%, Lu 16%"}, {"frequency_cm-1": 202, "symmetry": "Au", "relative_intensity": 4, "raman_active": false, "kinetic_energy": "O 63%, Mo 23%"}, {"frequency_cm-1": 218, "symmetry": "Au", "relative_intensity": 1, "raman_active": false, "kinetic_energy": "O 89%", "motion": "turns MoO₄ groups"}, {"frequency_cm-1": 226, "symmetry": "Ag", "relative_intensity": null, "raman_active": true, "kinetic_energy": "O 77%", "motion": "turns MoO₄ groups"}, {"frequency_cm-1": 229, "symmetry": "Ag", "relative_intensity": null, "raman_active": true, "kinetic_energy": "O 72%, Mo 18%", "motion": "turns MoO₄ groups"}, {"frequency_cm-1": 234, "symmetry": "Au", "relative_intensity": 3, "raman_active": false, "kinetic_energy": "O 75%", "motion": "turns MoO₄ groups"}, {"frequency_cm-1": 239, "symmetry": "Ag", "relative_intensity": null, "raman_active": true, "kinetic_energy": "O 71%, Mo 24%", "motion": "turns MoO₄ groups"}, {"frequency_cm-1": 239, "symmetry": "Au", "relative_intensity": 0, "raman_active": false, "kinetic_energy": "O 90%", "motion": "turns MoO₄ groups"}, {"frequency_cm-1": 242, "symmetry": "Ag", "relative_intensity": null, "raman_active": true, "kinetic_energy": "O 67%, Mo 17%", "motion": "turns MoO₄ groups"}, {"frequency_cm-1": 249, "symmetry": "Au", "relative_intensity": 1, "raman_active": false, "kinetic_energy": "O 72%", "motion": "turns MoO₄ groups"}, {"frequency_cm-1": 279, "symmetry": "Au", "relative_intensity": 1, "raman_active": false, "kinetic_energy": "O 83%, Mo 16%", "motion": "bends MoO₄ groups"}, {"frequency_cm-1": 282, "symmetry": "Ag", "relative_intensity": null, "raman_active": true, "kinetic_energy": "O 94%", "motion": "bends MoO₄ groups"}, {"frequency_cm-1": 294, "symmetry": "Au", "relative_intensity": 0, "raman_active": false, "kinetic_energy": "O 90%", "motion": "bends MoO₄ groups"}, {"frequency_cm-1": 296, "symmetry": "Ag", "relative_intensity": null, "raman_active": true, "kinetic_energy": "O 89%", "motion": "bends MoO₄ groups"}, {"frequency_cm-1": 303, "symmetry": "Au", "relative_intensity": 1, "raman_active": false, "kinetic_energy": "O 89%", "motion": "bends MoO₄ groups"}, {"frequency_cm-1": 320, "symmetry": "Ag", "relative_intensity": null, "raman_active": true, "kinetic_energy": "O 93%", "motion": "bends MoO₄ groups"}, {"frequency_cm-1": 322, "symmetry": "Au", "relative_intensity": 1, "raman_active": false, "kinetic_energy": "O 88%", "motion": "bends MoO₄ groups"}, {"frequency_cm-1": 327, "symmetry": "Au", "relative_intensity": 4, "raman_active": false, "kinetic_energy": "O 90%", "motion": "bends MoO₄ groups"}, {"frequency_cm-1": 327, "symmetry": "Ag", "relative_intensity": null, "raman_active": true, "kinetic_energy": "O 94%", "motion": "bends MoO₄ groups"}, {"frequency_cm-1": 336, "symmetry": "Au", "relative_intensity": 2, "raman_active": false, "kinetic_energy": "O 97%", "motion": "bends MoO₄ groups"}, {"frequency_cm-1": 337, "symmetry": "Ag", "relative_intensity": null, "raman_active": true, "kinetic_energy": "O 90%", "motion": "bends MoO₄ groups"}, {"frequency_cm-1": 341, "symmetry": "Ag", "relative_intensity": null, "raman_active": true, "kinetic_energy": "O 91%", "motion": "bends MoO₄ groups"}, {"frequency_cm-1": 345, "symmetry": "Au", "relative_intensity": 0, "raman_active": false, "kinetic_energy": "O 89%", "motion": "bends MoO₄ groups"}, {"frequency_cm-1": 351, "symmetry": "Ag", "relative_intensity": null, "raman_active": true, "kinetic_energy": "O 93%", "motion": "bends MoO₄ groups"}, {"frequency_cm-1": 357, "symmetry": "Au", "relative_intensity": 3, "raman_active": false, "kinetic_energy": "O 89%", "motion": "bends MoO₄ groups"}, {"frequency_cm-1": 377, "symmetry": "Ag", "relative_intensity": null, "raman_active": true, "kinetic_energy": "O 96%", "motion": "bends MoO₄ groups"}, {"frequency_cm-1": 393, "symmetry": "Ag", "relative_intensity": null, "raman_active": true, "kinetic_energy": "O 91%", "motion": "bends MoO₄ groups"}, {"frequency_cm-1": 401, "symmetry": "Au", "relative_intensity": 2, "raman_active": false, "kinetic_energy": "O 93%", "motion": "bends MoO₄ groups"}, {"frequency_cm-1": 418, "symmetry": "Au", "relative_intensity": 14, "raman_active": false, "kinetic_energy": "O 89%", "motion": "bends MoO₄ groups"}, {"frequency_cm-1": 429, "symmetry": "Ag", "relative_intensity": null, "raman_active": true, "kinetic_energy": "O 88%", "motion": "bends MoO₄ groups"}, {"frequency_cm-1": 722, "symmetry": "Au", "relative_intensity": 100, "raman_active": false, "kinetic_energy": "O 79%, Mo 21%", "motion": "stretches Mo–O antisymmetrically"}, {"frequency_cm-1": 727, "symmetry": "Ag", "relative_intensity": null, "raman_active": true, "kinetic_energy": "O 79%, Mo 20%", "motion": "stretches Mo–O antisymmetrically"}, {"frequency_cm-1": 771, "symmetry": "Ag", "relative_intensity": null, "raman_active": true, "kinetic_energy": "O 82%, Mo 18%", "motion": "stretches Mo–O antisymmetrically"}, {"frequency_cm-1": 778, "symmetry": "Au", "relative_intensity": 7, "raman_active": false, "kinetic_energy": "O 82%, Mo 18%", "motion": "stretches Mo–O antisymmetrically"}, {"frequency_cm-1": 827, "symmetry": "Ag", "relative_intensity": null, "raman_active": true, "kinetic_energy": "O 80%, Mo 20%", "motion": "stretches Mo–O antisymmetrically"}, {"frequency_cm-1": 842, "symmetry": "Au", "relative_intensity": 92, "raman_active": false, "kinetic_energy": "O 81%, Mo 19%", "motion": "stretches Mo–O antisymmetrically"}, {"frequency_cm-1": 852, "symmetry": "Ag", "relative_intensity": null, "raman_active": true, "kinetic_energy": "O 80%, Mo 20%", "motion": "stretches Mo–O antisymmetrically"}, {"frequency_cm-1": 856, "symmetry": "Au", "relative_intensity": 2, "raman_active": false, "kinetic_energy": "O 80%, Mo 19%", "motion": "stretches Mo–O antisymmetrically"}, {"frequency_cm-1": 858, "symmetry": "Ag", "relative_intensity": null, "raman_active": true, "kinetic_energy": "O 80%, Mo 20%", "motion": "stretches Mo–O antisymmetrically"}, {"frequency_cm-1": 878, "symmetry": "Au", "relative_intensity": 95, "raman_active": false, "kinetic_energy": "O 82%, Mo 18%", "motion": "stretches Mo–O antisymmetrically"}, {"frequency_cm-1": 897, "symmetry": "Ag", "relative_intensity": null, "raman_active": true, "kinetic_energy": "O 83%, Mo 17%", "motion": "stretches Mo–O antisymmetrically"}, {"frequency_cm-1": 942, "symmetry": "Au", "relative_intensity": 6, "raman_active": false, "kinetic_energy": "O 84%, Mo 16%", "motion": "stretches Mo–O antisymmetrically"}, {"frequency_cm-1": 953, "symmetry": "Au", "relative_intensity": 6, "raman_active": false, "kinetic_energy": "O 98%", "motion": "stretches Mo–O symmetrically"}, {"frequency_cm-1": 954, "symmetry": "Ag", "relative_intensity": null, "raman_active": true, "kinetic_energy": "O 98%", "motion": "stretches Mo–O symmetrically"}, {"frequency_cm-1": 958, "symmetry": "Au", "relative_intensity": 7, "raman_active": false, "kinetic_energy": "O 99%", "motion": "stretches Mo–O symmetrically"}, {"frequency_cm-1": 965, "symmetry": "Ag", "relative_intensity": null, "raman_active": true, "kinetic_energy": "O 99%", "motion": "stretches Mo–O symmetrically"}]}, "ground_state": {"method": "r²SCAN", "program": "dft", "energy_above_hull_meV_per_atom": 0, "magnetic_order": "none"}, "notes_on_the_results": {"notes": ["The second strongest line, at 878 cm⁻¹, is 95% as strong as the strongest, so a small error could make them change places.", "The Born charges, as means over directions and each element's atoms, are 4.60 for Lu, 4.63 for Mo, −2.02 for O and −1.16 for Br. A line's dipole needn't follow from the mean Born charges, since their principal values run from −4.42 to −0.72 for O and from −1.83 to −0.72 for Br."]}, "run_times": {"this_property": ["r²SCAN DFPT Γ-point phonons, permittivity and Born charges with their ground state (28 atoms, 40 k-points, further k-points of its own for the field's response): 5.6 min on 16 vCPUs (Intel Xeon)."]}}